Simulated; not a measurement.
{"series": "Monolayers of α-In₂Se₃'s type, with S–Ga–S–X–S from the bottom", "what_changes": "the element X", "about": "These values are gathered from the members' own records, and the series may have further members that aren't given here. A pair of members is compared in the methods that have both. The methods disagree on it if two put it in opposite orders, each by more than any stated margin, and it's otherwise too close to tell if one is within that margin. Signs are counted likewise. A percentage is null where the mean size is within the margin. Agreement between methods doesn't show that they're right.", "quantities": [{"quantity": "the size of the polarisation, in pC/m", "methods_and_checks": ["Plane-wave PAW DFT in VASP, for free-standing layers with static nuclei, each in its method's own structure. Any values in HSE06 or the RPA are instead single points on the r²SCAN+rVV10 structures. Each layer's type of structure is assumed, and it may never have been made in that form. The cell is hexagonal, with 5 atoms. In the polar form the planes are stacked as AbBcA from the bottom, so that the lower metal is fourfold and the upper one sixfold, and reversal swaps those. The polar shift is the middle anion's height over the metals' mean. A metal counts as sixfold if its second distance to that anion is under 1.38 times its first, unless both metals' are over 1.3 times and they have slid over 0.3 of the lattice constant from the stacking AbCaB. The barrier is the top of the path over the polar form, with that form's lattice held. Polarisations, energies and gaps weren't checked against measurements. r²SCAN+rVV10's polar displacements are 21% off those measured in bulk crystals."], "members": [{"member": "GaInS₃ (S–Ga–S–In–S from the bottom)", "note": "Its two polarities differ, and r²SCAN+rVV10's barrier back is 4 meV.", "r²SCAN+rVV10": 15.44, "r²SCAN": 15.14, "PBEsol": 14.02, "LDA": 14.4, "HSE06": 15.99}, {"member": "Ga₂S₃", "r²SCAN+rVV10": 14.13, "r²SCAN": 13.96, "PBEsol": 13.09, "LDA": 13.41, "HSE06": 14.72}], "agreement": {"margin": 0.1, "all methods": {"on_each_member's_sign": {"agree": 2, "disagree": 0}, "on_each_pair's_order": {"agree": 1, "disagree": 0}}, "r²SCAN against r²SCAN+rVV10": {"on_each_member's_sign": {"agree": 2, "disagree": 0}, "on_each_pair's_order": {"agree": 1, "disagree": 0}, "mean_difference": -0.235, "mean_absolute_difference_as_percent_of_the_mean_size": 1.6, "mean_absolute_difference_in_changes_between_members_as_percent_of_their_mean_size": 9.9}, "PBEsol against r²SCAN+rVV10": {"on_each_member's_sign": {"agree": 2, "disagree": 0}, "on_each_pair's_order": {"agree": 1, "disagree": 0}, "mean_difference": -1.23, "mean_absolute_difference_as_percent_of_the_mean_size": 8.3, "mean_absolute_difference_in_changes_between_members_as_percent_of_their_mean_size": 29.0}, "LDA against r²SCAN+rVV10": {"on_each_member's_sign": {"agree": 2, "disagree": 0}, "on_each_pair's_order": {"agree": 1, "disagree": 0}, "mean_difference": -0.88, "mean_absolute_difference_as_percent_of_the_mean_size": 6.0, "mean_absolute_difference_in_changes_between_members_as_percent_of_their_mean_size": 24.4}, "HSE06 against r²SCAN+rVV10": {"on_each_member's_sign": {"agree": 2, "disagree": 0}, "on_each_pair's_order": {"agree": 1, "disagree": 0}, "mean_difference": 0.57, "mean_absolute_difference_as_percent_of_the_mean_size": 3.9, "mean_absolute_difference_in_changes_between_members_as_percent_of_their_mean_size": 3.1}}}, {"quantity": "the barrier to uniform reversal with the lattice held, in meV per cell", "methods_and_checks": ["Plane-wave PAW DFT in VASP, for free-standing layers with static nuclei, each in its method's own structure. Any values in HSE06 or the RPA are instead single points on the r²SCAN+rVV10 structures. Each layer's type of structure is assumed, and it may never have been made in that form. The cell is hexagonal, with 5 atoms. In the polar form the planes are stacked as AbBcA from the bottom, so that the lower metal is fourfold and the upper one sixfold, and reversal swaps those. The polar shift is the middle anion's height over the metals' mean. A metal counts as sixfold if its second distance to that anion is under 1.38 times its first, unless both metals' are over 1.3 times and they have slid over 0.3 of the lattice constant from the stacking AbCaB. The barrier is the top of the path over the polar form, with that form's lattice held. Polarisations, energies and gaps weren't checked against measurements. r²SCAN+rVV10's polar displacements are 21% off those measured in bulk crystals."], "members": [{"member": "GaInS₃ (S–Ga–S–In–S from the bottom)", "note": "Its two polarities differ, and r²SCAN+rVV10's barrier back is 4 meV.", "r²SCAN+rVV10": 562.05, "r²SCAN": 572.73, "PBEsol": 453.16, "LDA": 454.83, "HSE06": 524.84}, {"member": "Ga₂S₃", "r²SCAN+rVV10": 92.32, "r²SCAN": 75.21, "PBEsol": 119.91, "LDA": 127.86, "HSE06": 75.04}], "agreement": {"margin": 0.5, "all methods": {"on_each_member's_sign": {"agree": 2, "disagree": 0}, "on_each_pair's_order": {"agree": 1, "disagree": 0}}, "r²SCAN against r²SCAN+rVV10": {"on_each_member's_sign": {"agree": 2, "disagree": 0}, "on_each_pair's_order": {"agree": 1, "disagree": 0}, "mean_difference": -3.21, "mean_absolute_difference_as_percent_of_the_mean_size": 4.2, "mean_absolute_difference_in_changes_between_members_as_percent_of_their_mean_size": 5.9}, "PBEsol against r²SCAN+rVV10": {"on_each_member's_sign": {"agree": 2, "disagree": 0}, "on_each_pair's_order": {"agree": 1, "disagree": 0}, "mean_difference": -40.6, "mean_absolute_difference_as_percent_of_the_mean_size": 20.9, "mean_absolute_difference_in_changes_between_members_as_percent_of_their_mean_size": 29.1}, "LDA against r²SCAN+rVV10": {"on_each_member's_sign": {"agree": 2, "disagree": 0}, "on_each_pair's_order": {"agree": 1, "disagree": 0}, "mean_difference": -35.8, "mean_absolute_difference_as_percent_of_the_mean_size": 21.8, "mean_absolute_difference_in_changes_between_members_as_percent_of_their_mean_size": 30.4}, "HSE06 against r²SCAN+rVV10": {"on_each_member's_sign": {"agree": 2, "disagree": 0}, "on_each_pair's_order": {"agree": 1, "disagree": 0}, "mean_difference": -27.2, "mean_absolute_difference_as_percent_of_the_mean_size": 8.3, "mean_absolute_difference_in_changes_between_members_as_percent_of_their_mean_size": 4.2}}}, {"quantity": "the energy with sixfold metals and the middle anion centred (AbCaB) over the polar form's, on that form's lattice, in meV per cell", "methods_and_checks": ["Plane-wave PAW DFT in VASP, for free-standing layers with static nuclei, each in its method's own structure. Any values in HSE06 or the RPA are instead single points on the r²SCAN+rVV10 structures. Each layer's type of structure is assumed, and it may never have been made in that form. The cell is hexagonal, with 5 atoms. In the polar form the planes are stacked as AbBcA from the bottom, so that the lower metal is fourfold and the upper one sixfold, and reversal swaps those. The polar shift is the middle anion's height over the metals' mean. A metal counts as sixfold if its second distance to that anion is under 1.38 times its first, unless both metals' are over 1.3 times and they have slid over 0.3 of the lattice constant from the stacking AbCaB. The barrier is the top of the path over the polar form, with that form's lattice held. Polarisations, energies and gaps weren't checked against measurements. r²SCAN+rVV10's polar displacements are 21% off those measured in bulk crystals."], "members": [{"member": "GaInS₃ (S–Ga–S–In–S from the bottom)", "note": "Its two polarities differ, and r²SCAN+rVV10's barrier back is 4 meV.", "r²SCAN+rVV10": 536.28, "r²SCAN": 595.87, "PBEsol": 425.03, "LDA": 404.34, "HSE06": 596.88}, {"member": "Ga₂S₃", "r²SCAN+rVV10": 437.73, "r²SCAN": 489.74, "PBEsol": 339.54, "LDA": 324.22, "HSE06": 488.29}], "agreement": {"margin": 0.5, "all methods": {"on_each_member's_sign": {"agree": 2, "disagree": 0}, "on_each_pair's_order": {"agree": 1, "disagree": 0}}, "r²SCAN against r²SCAN+rVV10": {"on_each_member's_sign": {"agree": 2, "disagree": 0}, "on_each_pair's_order": {"agree": 1, "disagree": 0}, "mean_difference": 55.8, "mean_absolute_difference_as_percent_of_the_mean_size": 11.5, "mean_absolute_difference_in_changes_between_members_as_percent_of_their_mean_size": 7.7}, "PBEsol against r²SCAN+rVV10": {"on_each_member's_sign": {"agree": 2, "disagree": 0}, "on_each_pair's_order": {"agree": 1, "disagree": 0}, "mean_difference": -105.0, "mean_absolute_difference_as_percent_of_the_mean_size": 21.5, "mean_absolute_difference_in_changes_between_members_as_percent_of_their_mean_size": 13.3}, "LDA against r²SCAN+rVV10": {"on_each_member's_sign": {"agree": 2, "disagree": 0}, "on_each_pair's_order": {"agree": 1, "disagree": 0}, "mean_difference": -123.0, "mean_absolute_difference_as_percent_of_the_mean_size": 25.2, "mean_absolute_difference_in_changes_between_members_as_percent_of_their_mean_size": 18.7}, "HSE06 against r²SCAN+rVV10": {"on_each_member's_sign": {"agree": 2, "disagree": 0}, "on_each_pair's_order": {"agree": 1, "disagree": 0}, "mean_difference": 55.6, "mean_absolute_difference_as_percent_of_the_mean_size": 11.4, "mean_absolute_difference_in_changes_between_members_as_percent_of_their_mean_size": 10.2}}}, {"quantity": "the polar shift, in Å", "methods_and_checks": ["Plane-wave PAW DFT in VASP, for free-standing layers with static nuclei, each in its method's own structure. Any values in HSE06 or the RPA are instead single points on the r²SCAN+rVV10 structures. Each layer's type of structure is assumed, and it may never have been made in that form. The cell is hexagonal, with 5 atoms. In the polar form the planes are stacked as AbBcA from the bottom, so that the lower metal is fourfold and the upper one sixfold, and reversal swaps those. The polar shift is the middle anion's height over the metals' mean. A metal counts as sixfold if its second distance to that anion is under 1.38 times its first, unless both metals' are over 1.3 times and they have slid over 0.3 of the lattice constant from the stacking AbCaB. The barrier is the top of the path over the polar form, with that form's lattice held. Polarisations, energies and gaps weren't checked against measurements. r²SCAN+rVV10's polar displacements are 21% off those measured in bulk crystals."], "members": [{"member": "GaInS₃ (S–Ga–S–In–S from the bottom)", "note": "Its two polarities differ, and r²SCAN+rVV10's barrier back is 4 meV.", "r²SCAN+rVV10": 0.262, "r²SCAN": 0.263, "PBEsol": 0.275, "LDA": 0.274}, {"member": "Ga₂S₃", "r²SCAN+rVV10": 0.323, "r²SCAN": 0.323, "PBEsol": 0.335, "LDA": 0.335}], "agreement": {"margin": 0.01, "all methods": {"on_each_member's_sign": {"agree": 2, "disagree": 0}, "on_each_pair's_order": {"agree": 1, "disagree": 0}}, "r²SCAN against r²SCAN+rVV10": {"on_each_member's_sign": {"agree": 2, "disagree": 0}, "on_each_pair's_order": {"agree": 1, "disagree": 0}, "mean_difference": 0.0005, "mean_absolute_difference_as_percent_of_the_mean_size": 0.2, "mean_absolute_difference_in_changes_between_members_as_percent_of_their_mean_size": 1.6}, "PBEsol against r²SCAN+rVV10": {"on_each_member's_sign": {"agree": 2, "disagree": 0}, "on_each_pair's_order": {"agree": 1, "disagree": 0}, "mean_difference": 0.0125, "mean_absolute_difference_as_percent_of_the_mean_size": 4.3, "mean_absolute_difference_in_changes_between_members_as_percent_of_their_mean_size": 1.6}, "LDA against r²SCAN+rVV10": {"on_each_member's_sign": {"agree": 2, "disagree": 0}, "on_each_pair's_order": {"agree": 1, "disagree": 0}, "mean_difference": 0.012, "mean_absolute_difference_as_percent_of_the_mean_size": 4.1, "mean_absolute_difference_in_changes_between_members_as_percent_of_their_mean_size": 0.0}}}, {"quantity": "the gap, in eV", "methods_and_checks": ["Plane-wave PAW DFT in VASP, for free-standing layers with static nuclei, each in its method's own structure. Any values in HSE06 or the RPA are instead single points on the r²SCAN+rVV10 structures. Each layer's type of structure is assumed, and it may never have been made in that form. The cell is hexagonal, with 5 atoms. In the polar form the planes are stacked as AbBcA from the bottom, so that the lower metal is fourfold and the upper one sixfold, and reversal swaps those. The polar shift is the middle anion's height over the metals' mean. A metal counts as sixfold if its second distance to that anion is under 1.38 times its first, unless both metals' are over 1.3 times and they have slid over 0.3 of the lattice constant from the stacking AbCaB. The barrier is the top of the path over the polar form, with that form's lattice held. Polarisations, energies and gaps weren't checked against measurements. r²SCAN+rVV10's polar displacements are 21% off those measured in bulk crystals."], "members": [{"member": "GaInS₃ (S–Ga–S–In–S from the bottom)", "note": "Its two polarities differ, and r²SCAN+rVV10's barrier back is 4 meV.", "r²SCAN+rVV10": 1.35, "r²SCAN": 1.351, "PBEsol": 0.926, "PBEsol with spin–orbit coupling": 0.897, "LDA": 0.879, "HSE06": 1.849}, {"member": "Ga₂S₃", "r²SCAN+rVV10": 2.18, "r²SCAN": 2.205, "PBEsol": 1.75, "PBEsol with spin–orbit coupling": 1.75, "LDA": 1.687, "HSE06": 2.755}], "agreement": {"margin": 0.02, "all methods": {"on_each_member's_sign": {"agree": 2, "disagree": 0}, "on_each_pair's_order": {"agree": 1, "disagree": 0}}, "r²SCAN against r²SCAN+rVV10": {"on_each_member's_sign": {"agree": 2, "disagree": 0}, "on_each_pair's_order": {"agree": 1, "disagree": 0}, "mean_difference": 0.013, "mean_absolute_difference_as_percent_of_the_mean_size": 0.7, "mean_absolute_difference_in_changes_between_members_as_percent_of_their_mean_size": 2.9}, "PBEsol against r²SCAN+rVV10": {"on_each_member's_sign": {"agree": 2, "disagree": 0}, "on_each_pair's_order": {"agree": 1, "disagree": 0}, "mean_difference": -0.427, "mean_absolute_difference_as_percent_of_the_mean_size": 24.2, "mean_absolute_difference_in_changes_between_members_as_percent_of_their_mean_size": 0.7}, "PBEsol with spin–orbit coupling against r²SCAN+rVV10": {"on_each_member's_sign": {"agree": 2, "disagree": 0}, "on_each_pair's_order": {"agree": 1, "disagree": 0}, "mean_difference": -0.442, "mean_absolute_difference_as_percent_of_the_mean_size": 25.0, "mean_absolute_difference_in_changes_between_members_as_percent_of_their_mean_size": 2.8}, "LDA against r²SCAN+rVV10": {"on_each_member's_sign": {"agree": 2, "disagree": 0}, "on_each_pair's_order": {"agree": 1, "disagree": 0}, "mean_difference": -0.482, "mean_absolute_difference_as_percent_of_the_mean_size": 27.3, "mean_absolute_difference_in_changes_between_members_as_percent_of_their_mean_size": 2.7}, "HSE06 against r²SCAN+rVV10": {"on_each_member's_sign": {"agree": 2, "disagree": 0}, "on_each_pair's_order": {"agree": 1, "disagree": 0}, "mean_difference": 0.537, "mean_absolute_difference_as_percent_of_the_mean_size": 30.4, "mean_absolute_difference_in_changes_between_members_as_percent_of_their_mean_size": 9.2}}}]}